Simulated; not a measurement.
{"formula": "GdRuC2", "space_group": "Cmcm", "property": "Mössbauer parameters", "of": {"nucleus": "155Gd"}, "method": {"name": "r²SCAN", "program": "dft", "known_error": "In our tests its isomer shifts missed 17 measured ones by 0.02 mm/s on average, of a range of 0.7."}, "notes": ["The parameters are for atoms at rest. Velocities are for the γ ray of 86.5 keV. The coupling is eQVzz, for the ground level's tabulated quadrupole moment Q of +1270 mb (Stone, IAEA, INDC(NDS)-0833, 2021).", "The isomer shift is against a source in SmPd₃, from the density at the nucleus by a straight line that is fitted to the measured shifts of 17 sites. Thirteen of those sites are in closely related silicides, and none is in an oxide. In our tests on three metals, Vzz was 0.4 to 1.6 times the measured one.", "Spin–orbit coupling is left out, which can move the gradients at and beside Gd. In our tests it moved some heavy elements' by next to nothing, and Bi's in Bi₂Se₃ by over half.", "The gradients are those of the magnetic state, whose order, uneven filling of the orbitals or slight distortion can give a site a gradient or an asymmetry that the structure's symmetry forbids.", "Where the asymmetry is near 1, the signs and Vzz's axis say little.", "The remaining notes are on the crystal's structure and ground state.", "r²SCAN can choose the wrong magnetic order in a metal."], "caution": "The crystal's structure or ground state is in some doubt; see the notes after the results.", "structure": {"cell": {"a": 4.363, "b": 9.297, "c": 5.2}, "sites": [["Gd", "4c", 0, 0.3175, 0.25], ["Ru", "4a", 0, 0, 0], ["C", "8g", 0.1569, 0.5853, 0.25]], "relaxed_in": "r²SCAN", "starting_structure": "a calculated one from the Materials Project"}, "values": {"sites": {"Gd": {"isomer_shift_mm_per_s": 0.54, "quadrupole_coupling_mm_per_s": -6.4, "Vzz_1e21_V_per_m2": -14.5, "asymmetry": 0.89, "Vzz_axis": "along b"}}}, "ground_state": {"method": "r²SCAN", "program": "dft", "energy_above_hull_meV_per_atom": 32, "magnetic_order": "ferrimagnetic", "kind_of_order_is_decided_in_this_method": false}, "notes_on_the_results": {"notes": ["No hyperfine field is given, since in our tests at Eu and Gd its contact part was 3 to 8 times the whole measured field.", "The remaining notes are on the crystal's structure and ground state.", "Learned potentials relaxed some other structures of this formula and put them higher, and DFT didn't calculate them, so one may still be lower.", "The magnetic order is undecided, since the lowest states are too close to rank with confidence."]}, "run_times": {"this_property": ["r²SCAN single point with electric field gradients, 2 runs (8 atoms, spin-polarised): 48 s (1,764 k-points) and 89 s (3,900 k-points) on 16 vCPUs (AMD EPYC)."]}}